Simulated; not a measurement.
{"formula": "CaMg3In9", "space_group": "C2/m", "property": "relaxed structure and formation energy", "method": {"name": "r²SCAN", "program": "dft", "known_error": "On alloys and other crystals with few anions or none in our tests, it missed measured formation enthalpies by 0.05 eV per atom and volumes by 1.5% on average. Its competing phases and elements may have used any of our builds. Put on one zero, their energies agreed within 0.13 meV per atom in nine of ten, but about one magnetic run in fifty ended in another state."}, "notes": ["A learned potential took the relaxation's first steps, and DFT finished it. No distortion of lower symmetry was looked for, except any that an order of spins or orbitals brings, so the crystal may be unstable against one.", "The hull is built from a list of measured and predicted phases of these elements, in the same method. Most of those were relaxed by a learned potential and then loosely by DFT, which in a few left the potential's cell as it was.", "The states at the Fermi level are averaged over about 0.1 eV.", "A label such as Mg1 counts that element's sites, in the structure's order.", "The formation energy is relative to fcc Ca, hcp Mg and tetragonal In.", "Our list of phases has no other structure of this formula, so none was compared."], "structure": {"cell": {"a": 6.186, "b": 14.92, "c": 7.747, "beta": 112.42}, "sites": [["Ca", "2a", 0, 0, 0], ["Mg", "2d", 0, 0.5, 0.5], ["Mg", "4e", 0.25, 0.25, 0], ["In", "2c", 0, 0, 0.5], ["In", "8j", 0.0971, 0.3916, 0.2141], ["In", "8j", 0.174, 0.1749, 0.3451]], "relaxed_in": "r²SCAN", "before_relaxation": {"source": "a calculated one from the Alexandria database", "space_group": "C2/m", "cell": {"a": 6.092, "b": 14.784, "c": 8.031, "beta": 109.64}, "sites": [["Ca", "2a", 0, 0, 0], ["Mg", "2d", 0, 0.5, 0.5], ["Mg", "4e", 0.25, 0.25, 0], ["In", "2c", 0, 0, 0.5], ["In", "8j", 0.0959, 0.3937, 0.2074], ["In", "8j", 0.1737, 0.1781, 0.3462]]}}, "values": {"formation_energy_eV_per_atom": -0.141, "energy_above_hull_meV_per_atom": 72, "cohesive_energy_eV_per_atom": 2.36, "band_gap_eV": 0.0, "states_at_fermi_level_per_eV_per_atom": 0.39, "unenhanced_sommerfeld_coefficient_mJ_per_K2_per_mol_of_atoms": 0.92, "density_g_per_cm3": 5.76, "volume_Å3_per_atom": 25.42, "magnetic_order": "none", "dimensions_of_bonding": 3, "is_polar": false, "nearest_neighbours_Å": {"Mg–In": 2.98, "In–In": 3.07, "Ca–In": 3.59}, "neighbours": {"Ca": "14 In at 3.59 to 3.87 Å and 6 Mg (2 at 3.93 and 4 at 4.04 Å)", "Mg1": "10 In (4 at 2.98, 2 at 3.09 and 4 at 3.24 Å) and 2 Ca at 3.93 Å [icosahedron]", "Mg2": "8 In at 3.02 to 3.15 Å, 2 Mg at 3.09 Å and 2 Ca at 4.04 Å [icosahedron]", "In1": "8 In (4 at 3.09 and 4 at 3.22 Å), 2 Mg at 3.09 Å and 2 Ca at 3.87 Å [icosahedron]", "In2": "3 Mg (1 at 2.98, 1 at 3.02 and 1 at 3.05 Å), 7 In at 3.07 to 3.46 Å and 2 Ca at 3.79 and 3.84 Å [distorted icosahedron]", "In3": "3 Mg (1 at 3.10, 1 at 3.15 and 1 at 3.24 Å), 6 In at 3.15 to 3.46 Å and 1 Ca at 3.59 Å"}, "lowest_mixture_of_other_formulas": [{"formula": "Mg2In5", "space_group": "P4/mbm", "share_of_atoms": 0.692, "formation_energy_eV_per_atom": -0.096, "structure_is_by_analogy": true}, {"formula": "CaIn2", "space_group": "P6_3/mmc", "share_of_atoms": 0.231, "formation_energy_eV_per_atom": -0.594, "structure_is_from": "the Materials Project"}, {"formula": "Mg3In4", "space_group": "Cmmm", "share_of_atoms": 0.077, "formation_energy_eV_per_atom": -0.123, "structure_is_by_analogy": true}], "energy_above_that_mixture_meV_per_atom": 72}, "notes_on_the_results": {"notes": ["No moments survive from a start with parallel spins."]}, "run_times": {"relaxation_and_ground_state": ["The learned potential PET-MAD, first guess at the structure, which DFT may not use (13 atoms): 13 s on 4 vCPUs (Intel Xeon).", "r²SCAN single point, 2 runs (13 atoms): 21 s (108 k-points, light settings) and 27 s (40 k-points, spin-polarised) on 4 vCPUs (Intel Xeon).", "r²SCAN single point, 2 runs (13 atoms): 14 s (108 k-points, spin-polarised, light settings) and 21 s (324 k-points) on 16 vCPUs (Intel Xeon).", "r²SCAN relaxation, 2 runs (13 atoms): 34 s (144 k-points, 8 steps) and 89 s (324 k-points, 9 steps) on 16 vCPUs (Intel Xeon).", "r²SCAN single point with band energies (13 atoms, 160 k-points, bands at 243 k-points): 31 s on 16 vCPUs (Intel Xeon).", "Together these used 54 vCPU-minutes."]}}